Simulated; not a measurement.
{"formula": "Zn2Sn2AsP3", "space_group": "C2", "property": "point defect", "of": {"defect": "C on P's site", "site": ["P", "2b", 0, 0.7797, 0.5]}, "method": {"name": "DD-RSH-CAM supercell at one k-point, with the atoms held where r²SCAN left them after a search in PBEsol, and corrected for its size", "program": "VASP 6.6.1, with our DFT code for the band gap and the permittivities, and pydefect 0.10.1 for the correction", "known_error": "Four deep acceptors' levels were 0.4 to 1.2 eV deeper than measured."}, "notes": ["Charges from +1 to −1 were calculated, in a supercell of 48 atoms whose images lie 10.7 Å apart. There, at one mean-value k-point, away from Γ, VASP relaxed eleven defect structures with PBEsol, and then, with r²SCAN, the best at each charge that the defect held. A relaxation stops, often at its first step in the second functional, once it is predicted to gain under 4 meV more in the first or 8 meV in the second, and that gain is counted. One that runs out of steps may have up to 50 meV left. The size correction (after Kumagai and Oba) uses a static permittivity of 13.2 to 13.7 by axis. Of two sites it is on the one that is lowest at a charge of −1, by 0.07 eV in PBEsol. Its other charges were started only there, and on another site its levels may differ.", "Only the nearest neighbours are listed, so longer bonds may be left out.", "A shallow level's depth isn't the hybrid's own, since the model takes its mass and permittivity from the study in r²SCAN."], "caution": "Some of these results are doubtful; see the notes after them.", "structure": {"cell": {"a": 12.781, "b": 5.695, "c": 5.71, "beta": 116.55}, "sites": [["Zn", "4c", 0.1293, 0, 0.8695], ["Sn", "4c", 0.1256, 0.512, 0.379], ["As", "2a", 0, 0.229, 0], ["P", "2b", 0, 0.7797, 0.5], ["P", "4c", 0.2501, 0.2582, 0.7693]], "relaxed_in": "r²SCAN", "starting_structure": "a calculated one from the Open Quantum Materials Database"}, "values": {"host_band_gap_eV": 1.46, "stable_charges": [0, -1], "transition_levels": [{"charges": "0/-1", "above_valence_band_eV": 0.02, "below_conduction_band_eV": 1.44, "kind": "shallow acceptor"}]}, "ground_state": {"method": "r²SCAN", "program": "our DFT code", "energy_above_hull_meV_per_atom": 3, "magnetic_order": "none"}, "notes_on_the_results": {"notes": ["VASP then ran DD-RSH-CAM on two of the defect's structures and on the perfect cell, with the atoms held. Those are the states that were stable in r²SCAN or might become so, and the hybrid hasn't tested any other charge. The valence-band top is the perfect cell's highest level, moved by r²SCAN's step from its k-point to the true top, and the gap of 1.5 eV is DD-RSH-CAM's by our DFT code. These values leave out spin–orbit coupling, which narrows the ground state's gap by 0.04 eV. DD-RSH-CAM's share of exact exchange falls from 100% at short range to 9% at long range, which is the inverse of the crystal's electronic permittivity, and is half way between at 0.4 Å.", "As the Fermi level rises through the gap, the defect's charge goes from 0 to −1. (0/−1) is shallow: no deeper state of its hole was found, and a hydrogen-like model with a calculated band mass of 0.31 free-electron masses binds it by roughly 0.023 eV. No positive state was found to be stable in the gap.", "Counting from the valence-band top, the study from r²SCAN's energies, in HSE06's gap of 1.4 eV, has (0/−1) shallow, about 0.023 eV from the valence-band top by a hydrogen-like model.", "At a charge of −1, it has 2 Zn at 2.05 Å and 2 Sn at 2.18 Å, where P had 2 Zn at 2.37 Å and 2 Sn at 2.52 Å.", "In DD-RSH-CAM some of the charge is in a band at a charge of 0, so that state is left out.", "These further numbers aren't settled. A state at a charge of 0 isn't counted, since some of the charge is in a band. If it is counted, then by DD-RSH-CAM's own states, at 0 and −1, (0/−1) lies 0.19 eV above the valence-band top. The energy of so spread a hole depends on the cell. At its one k-point, the perfect crystal's highest filled level lies 0.16 eV below the valence-band top, and the hole gains up to 0.16 eV by exchange with itself.", "The remaining notes are on the crystal's structure and ground state.", "At its size, the gap in r²SCAN is typically 20 to 40% too narrow, by our tests, and can be under half the real one."]}, "run_times": {"this_property": ["Our DFT code, r²SCAN DFPT permittivity and Born charges with their ground state (8 atoms, 128 k-points, 9×9×9 k-mesh for the density and further k-points of its own for the field's response): 89 s on 16 vCPUs (AMD EPYC).", "Our DFT code, RPA@r²SCAN dielectric matrix at one q-point with its ground state (8 atoms, 4 k-points, 775 empty bands, 150 eV screening cutoff): 20 s on 16 vCPUs (Intel Xeon).", "Our DFT code, DD-RSH-CAM single point (8 atoms, 75 k-points): 1.8 min on 16 vCPUs (Intel Xeon).", "Our DFT code, DD-RSH-CAM's screened stand-in single point with band energies (8 atoms, 75 k-points, bands at 3 k-points): 2.4 min on 16 vCPUs (Intel Xeon).", "Our DFT code, r²SCAN single point (8 atoms, 48 k-points): 13 s on 4 vCPUs (Intel Xeon Platinum 8488C).", "Our DFT code, HSE06 single point with band energies (8 atoms, 75 k-points, bands at 3 k-points): 86 s on 16 vCPUs (Intel Xeon).", "Our DFT code, r²SCAN single point with band energies (8 atoms, 5×5×5 k-mesh, bands at 4 k-points): 14 s on 4 vCPUs (Intel Xeon).", "Our DFT code, r²SCAN DFPT Γ-point phonons, permittivity and Born charges with their ground state (8 atoms, 128 k-points, 9×9×9 k-mesh for the density and further k-points of its own for the field's response): 2.2 min on 16 vCPUs (AMD EPYC).", "pydefect, finite-size charge corrections, 11 runs: 2 to 3 s each on 4 vCPUs, summing to 25 s.", "Its runs, timed or not, include those on the perfect crystal, and the semilocal search for the defect's structures."]}}